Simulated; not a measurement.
{"formula": "NaMgAuTe2", "space_group": "P2/c", "property": "electric field gradients and quadrupole couplings", "method": {"name": "r²SCAN+rVV10", "program": "dft", "known_error": "These runs use's own PAW data, which differ from the ground state's."}, "notes": ["The gradients are for atoms at rest. Vzz is the tensor's principal value of largest size. A coupling is the size of eQVzz/h, for the isotope's tabulated quadrupole moment Q (Stone, IAEA, INDC(NDS)-0833, 2021).", "Spin–orbit coupling is left out, which can move the gradients at and beside Au and Te. In our tests it moved some heavy elements' by next to nothing, and Bi's in Bi₂Se₃ by over half.", "The remaining notes are on the crystal's structure and ground state.", "The gap in r²SCAN+rVV10 is typically 20 to 30% too narrow, by our tests.", "With spin–orbit coupling a gap in r²SCAN+rVV10 is usually too narrow, so it needn't be nearer the real one than the gap without."], "structure": {"cell": {"a": 7.381, "b": 5.204, "c": 7.633, "beta": 101.44}, "sites": [["Na", "2e", 0, 0.3556, 0.25], ["Mg", "2f", 0.5, 0.9721, 0.25], ["Au", "2b", 0.5, 0.5, 0], ["Te", "4g", 0.2295, 0.1759, 0.9633]], "relaxed_in": "r²SCAN+rVV10", "starting_structure": "a calculated one from the Alexandria database"}, "values": {"sites": {"Na": {"Vzz_1e21_V_per_m2": -0.39, "asymmetry": 0.78, "isotope": "23Na", "quadrupole_coupling_size_MHz": 0.99, "highest_NQR_line_MHz": 0.543}, "Mg": {"Vzz_1e21_V_per_m2": 1.46, "asymmetry": 0.47, "isotope": "25Mg", "quadrupole_coupling_size_MHz": 7.0, "highest_NQR_line_MHz": 2.02}, "Au": {"Vzz_1e21_V_per_m2": -48.3, "asymmetry": 0.13, "Vzz_axis": "towards a neighbouring Te", "isotope": "197Au", "quadrupole_coupling_size_MHz": 639, "highest_NQR_line_MHz": 321}, "Te": {"Vzz_1e21_V_per_m2": 29.8, "asymmetry": 0.01}}}, "ground_state": {"method": "r²SCAN+rVV10", "program": "dft", "energy_above_hull_meV_per_atom": 47, "magnetic_order": "none"}, "notes_on_the_results": {"notes": ["Among the atoms of Au, Vzz lies along 2 different directions.", "By Löwdin's projections in the DFT code, Au's d orbitals hold 9.78 electrons, and dxy + dx²−y² − (dxz + dyz)/2 − dz² is +0.15, with z along the axis of Vzz. These counts move charge from anions to cations, so they compare only between sites with like neighbours, and to about 0.03 electron. A positive imbalance makes Vzz more positive, but uneven p orbitals, which aren't counted, often outweigh it.", "The gradient at Au is less sure than the known error says. Those of linear gold(I) were 11 to 38% too small, and those of square-planar gold(III) up to 1.9 mm/s off, most of all where the measured one is near zero."]}, "run_times": {"this_property": ["r²SCAN+rVV10 single point with electric field gradients (10 atoms, 128 k-points): 46 s on 4 vCPUs (Intel Xeon).", "r²SCAN+rVV10 single point (10 atoms, 128 k-points): 48 s on 4 vCPUs (Intel Xeon).", "Together these used 6.3 vCPU-minutes."]}}